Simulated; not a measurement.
{"formula": "CaAgZnGa2", "space_group": "I-4m2", "property": "relaxed structure and formation energy", "method": {"name": "r²SCAN", "program": "dft", "known_error": "On alloys and other crystals with few anions or none in our tests, it missed measured formation enthalpies by 0.05 eV per atom and volumes by 1.5% on average. Its competing phases and elements may have used any of our builds. Put on one zero, their energies agreed within 0.13 meV per atom in nine of ten, but about one magnetic run in fifty ended in another state."}, "notes": ["A learned potential took the relaxation's first steps, and DFT finished it. No distortion of lower symmetry was looked for, except any that an order of spins or orbitals brings, so the crystal may be unstable against one.", "The hull is built from a list of measured and predicted phases of these elements, in the same method. Most of those were relaxed by a learned potential and then loosely by DFT, which in a few left the potential's cell as it was.", "In our tests the cohesive energies of 22 transition metals missed by 0.4 eV per atom on average, and a compound carries its elements' errors in proportion.", "The states at the Fermi level are averaged over about 0.1 eV.", "The formation energy is relative to fcc Ca, fcc Ag, hcp Zn and α-Ga.", "Our list of phases has no other structure of this formula, so none was compared."], "structure": {"cell": {"a": 4.286, "c": 10.719}, "sites": [["Ca", "2a", 0, 0, 0], ["Ag", "2c", 0, 0.5, 0.25], ["Zn", "2d", 0, 0.5, 0.75], ["Ga", "4e", 0, 0, 0.3845]], "relaxed_in": "r²SCAN", "before_relaxation": {"source": "a calculated one from the Alexandria database", "space_group": "I-4m2", "cell": {"a": 4.327, "c": 10.866}, "sites": [["Ca", "2a", 0, 0, 0], ["Ag", "2c", 0, 0.5, 0.25], ["Zn", "2d", 0, 0.5, 0.75], ["Ga", "4e", 0, 0, 0.3847]]}}, "values": {"formation_energy_eV_per_atom": -0.352, "energy_above_hull_meV_per_atom": 36, "cohesive_energy_eV_per_atom": 2.77, "band_gap_eV": 0.0, "states_at_fermi_level_per_eV_per_atom": 0.4, "unenhanced_sommerfeld_coefficient_mJ_per_K2_per_mol_of_atoms": 0.93, "density_g_per_cm3": 5.95, "volume_Å3_per_atom": 19.69, "magnetic_order": "none", "dimensions_of_bonding": 3, "is_polar": false, "nearest_neighbours_Å": {"Ga–Ga": 2.48, "Ag–Ga": 2.58, "Zn–Ga": 2.58, "Ca–Ga": 3.27}, "neighbours": {"Ca": "8 Ga at 3.27 Å, 4 Ag at 3.43 Å and 4 Zn at 3.43 Å", "Ag": "4 Ga at 2.58 Å, 4 Zn at 3.03 Å and 4 Ca at 3.43 Å [distorted cuboctahedron]", "Zn": "4 Ga at 2.58 Å, 4 Ag at 3.03 Å and 4 Ca at 3.43 Å [distorted cuboctahedron]", "Ga": "1 Ga at 2.48 Å, 2 Ag at 2.58 Å, 2 Zn at 2.58 Å and 4 Ca at 3.27 Å"}, "lowest_mixture_of_other_formulas": [{"formula": "CaZn2Ga2", "space_group": "I4/mmm", "share_of_atoms": 0.318, "formation_energy_eV_per_atom": -0.409, "structure_is_from": "Alexandria"}, {"formula": "Ca3Ag3Ga8", "space_group": "Immm", "share_of_atoms": 0.255, "formation_energy_eV_per_atom": -0.429, "structure_is_from": "OQMD"}, {"formula": "CaAg8Zn4", "space_group": "I4/mmm", "share_of_atoms": 0.236, "formation_energy_eV_per_atom": -0.14, "structure_is_from": "OQMD"}, {"formula": "CaGa2", "space_group": "P6_3/mmc", "share_of_atoms": 0.191, "formation_energy_eV_per_atom": -0.601, "structure_is_from": "the Materials Project"}], "energy_above_that_mixture_meV_per_atom": 36}, "notes_on_the_results": {"notes": ["No lower state came from starting with parallel spins."]}, "run_times": {"relaxation_and_ground_state": ["The learned potential PET-MAD, first guess at the structure, which DFT may not use (5 atoms): 9 s on 4 vCPUs (AMD EPYC).", "r²SCAN single point, 5 runs (5 atoms): from 7 s (400 k-points, light settings) to 13 s (864 k-points) on 4 vCPUs (AMD EPYC), summing to 49 s.", "r²SCAN relaxation (5 atoms, 400 k-points, 5 steps): 13 s on 4 vCPUs (AMD EPYC).", "r²SCAN single point with band energies (5 atoms, 512 k-points, bands at 199 k-points): 19 s on 4 vCPUs (AMD EPYC).", "Together these used 6.0 vCPU-minutes."]}}